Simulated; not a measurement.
{"formula": "SrPdPt2Ga4", "space_group": "R-3m", "property": "Bader charges", "method": {"name": "r²SCAN, with Bader's analysis of the density", "program": "our DFT code", "known_error": "In our tests on over 100 crystals, our DFT code's and VASP's mean charges of an element differed by 0.01 e in the median, and by about 0.3 e at most, in perchlorates, where our DFT code's match a calculation with all the electrons."}, "notes": ["Sites are numbered by element in the order of the structure's list, and are given only where an element's atoms differ by 0.05 e or more.", "A Bader charge is not an oxidation state: in a salt it's usually smaller, and in an alloy it also counts how the atoms share the space.", "Our own script averages the atoms' charges, and gives any maximum of the density on a bond between two like atoms of a non-metal or metalloid to those atoms.", "Electrons between the atoms, as in an electride, count as an atom's unless the density has a maximum there.", "The values leave out spin–orbit coupling."], "structure": {"cell": {"a": 4.284, "c": 28.109}, "sites": [["Sr", "3a", 0, 0, 0], ["Pd", "3b", 0, 0, 0.5], ["Pt", "6c", 0, 0, 0.2301], ["Ga", "6c", 0, 0, 0.1325], ["Ga", "6c", 0, 0, 0.4058]], "relaxed_in": "r²SCAN", "starting_structure": "a calculated one from the Alexandria database"}, "values": {"mean_charges_e": {"Sr": 1.39, "Pd": -0.43, "Pt": -1.23, "Ga": 0.37}, "charges_of_unlike_sites_e": {"Ga1": 0.7, "Ga2": 0.05}, "mean_basin_volumes_Å3": {"Sr": 20.2, "Pd": 15.9, "Pt": 24.0, "Ga": 16.2}}, "ground_state": {"method": "r²SCAN", "program": "our DFT code", "energy_above_hull_meV_per_atom": 105, "magnetic_order": "none"}, "run_times": {"this_property": ["Our DFT code, r²SCAN single point with Bader charges (8 atoms, 722 k-points): 46 s on 4 vCPUs (Intel Xeon)."]}}